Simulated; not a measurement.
{"formula": "Sr2YRhO6", "space_group": "P2_1/c", "property": "surface energy and work function", "of": {"face": "(0 1 0)", "termination": "O, with O at 0.17 Å and Sr at 1.14 Å beneath it as cut"}, "method": {"name": "r²SCAN on a slab", "program": "dft", "known_error": "In our r²SCAN tests on four faces of Fe and Ni, work functions were 0.25 to 1.0 eV too low, and Fe's mean surface energy matched measurement; other magnets' are untested."}, "notes": ["The slab was started in the crystal's magnetic order, and no other was tried at the face.", "The surface stress is rough: in our test on one face of a metal, it went from 0.8 to 1.9 N/m with the mesh and the thickness.", "The moments are sizes, for each element's outermost atoms, however deep those lie. Each is within a sphere whose radius is about 0.4 of its atom's shortest bond, so a change in that bond at the face changes the value by that alone.", "The cut breaks 12.8 Sr–O (2.66 to 2.78 Å), 4.3 Rh–O (1.96 Å) and 4.3 Y–O (2.21 Å) bonds per nm², besides 4.3 Sr–O (3.20 Å) contacts, for the two new faces together.", "The slab is bare and stoichiometric. A learned potential (PET-OMat) chose its cut and starting positions, from which r²SCAN relaxed it. A reconstruction may have been missed, and no other thickness was tried.", "The remaining notes are on the crystal's structure and ground state.", "Without a U, r²SCAN can turn an insulating oxide or halide with moments into a metal.", "r²SCAN can give a metal moments that are too large, or that the real one lacks, and can choose the wrong order."], "caution": "The crystal's structure or ground state is in some doubt; see the notes after the results.", "values": {"surface_energy_J_per_m2": 1.24, "work_function_eV": 5.12, "tensile_surface_stress_averaged_over_directions_N_per_m": -0.5, "outer_atoms_move_out_from_slab_middle_A": {"O": -0.38}, "moment_within_spheres_of_topmost_atoms_μB": {"Rh": 0.82}, "their_moment_within_spheres_in_the_crystal_μB": {"Rh": 0.94}}, "structure": {"cell": {"a": 5.766, "b": 5.789, "c": 9.951, "beta": 124.95}, "sites": [["Sr", "4e", 0.2585, 0.0329, 0.7512], ["Y", "2a", 0, 0, 0], ["Rh", "2d", 0.5, 0, 0.5], ["O", "4e", 0.1967, 0.0145, 0.2661], ["O", "4e", 0.2684, 0.7011, 0.0361], ["O", "4e", 0.339, 0.23, 0.0376]], "relaxed_in": "r²SCAN", "starting_structure": "a calculated one from the Alexandria database", "slab": {"atoms": 40, "thickness_A": 11.6, "surface_cell": {"a": 5.77, "b": 8.16, "gamma": 90.5}}}, "ground_state": {"method": "r²SCAN", "program": "dft", "energy_above_hull_meV_per_atom": 0, "magnetic_order": "ferromagnetic"}, "notes_on_the_results": {"notes": ["The slab has a gap of 0.14 eV, at whose middle the Fermi level is taken.", "The remaining notes are on the crystal's structure and ground state.", "The ground state leaves out spin–orbit coupling, which is strong on Rh, and can change or remove the moments, and with them the order and any gap."]}, "run_times": {"this_property": ["The learned potential PET-OMat, first guess at the structure, which DFT may not use (20 atoms): 14 s on 4 vCPUs (AMD EPYC).", "The learned potential PET-OMat, screening and relaxations of candidate slabs, 3 runs (at most 96 atoms): from 76 s (1 face) to 6.5 min (14 faces) on 16 vCPUs, summing to 9.5 min.", "r²SCAN relaxation in a fixed cell, 3 runs (40 atoms, spin-polarised, cell with vacuum): from 94 s (35 k-points, 9 steps) to 2.9 min (49 k-points, 9 steps) on 16 vCPUs (AMD EPYC), summing to 6.7 min.", "r²SCAN single point, 6 runs (spin-polarised): from 38 s (20 atoms, 800 k-points) to 5.1 min (40 atoms, 70 k-points, cell with vacuum) on 16 vCPUs, summing to 12 min.", "r²SCAN single point with band energies (40 atoms, 70 k-points, bands at 29 k-points, spin-polarised, cell with vacuum): 10 min on 16 vCPUs (Intel Xeon).", "Together these used 10 vCPU-hours.", "These runs were for 3 cuts of its faces together."]}}